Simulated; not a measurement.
{"formula": "Y(BH4)3", "space_group": "Fm-3c", "property": "point defect", "of": {"defect": "Mg on Y's site"}, "method": {"name": "HSE06 supercell at one k-point, with the atoms held where r²SCAN left them after a search in PBEsol, and corrected for its size", "program": "VASP 6.6.1, with our DFT code for the band gap and the permittivities, and pydefect 0.10.1 for the correction"}, "notes": ["Charges from +1 to −1 were calculated, in a supercell of 128 atoms whose images lie 11.0 Å apart. There, at one mean-value k-point, away from Γ, VASP relaxed ten defect structures with PBEsol, and then, with r²SCAN, the best at each charge that the defect held. A relaxation stops, often at its first step in the second functional, once it is predicted to gain under 4 meV more in the first or 8 meV in the second, and that gain is counted. One that runs out of steps may have up to 50 meV left. The size correction (after Kumagai and Oba) uses a static permittivity of 5.0.", "This Mg has no valence electron left to give once the defect's charge is −1, so at +1 the further holes are on the host's atoms. Only the nearest neighbours are listed, so longer bonds may be left out.", "The remaining notes are on the crystal's structure and ground state.", "The gap in r²SCAN is typically 20 to 30% too narrow, by our tests."], "caution": "Some of these results are doubtful; see the notes after them.", "values": {"host_band_gap_eV": 5.89, "stable_charges": [1, -1], "transition_levels": [{"charges": "+1/-1", "above_valence_band_eV": 3.36, "below_conduction_band_eV": 2.54}]}, "structure": {"cell": {"a": 10.993}, "sites": [["Y", "8b", 0, 0, 0], ["B", "24c", 0.25, 0, 0], ["H", "96i", 0, 0.0927, 0.1886]], "relaxed_in": "r²SCAN", "starting_structure": "a calculated one from the Open Quantum Materials Database"}, "ground_state": {"method": "r²SCAN", "program": "our DFT code", "energy_above_hull_meV_per_atom": 0, "magnetic_order": "none"}, "notes_on_the_results": {"notes": ["VASP then ran HSE06 on three of the defect's structures and on the perfect cell, with the atoms held. Those are the states that were stable in r²SCAN or might become so, and the hybrid hasn't tested any other charge. The valence-band top is the perfect cell's highest level, moved by r²SCAN's step from its k-point to the true top, and the gap of 5.9 eV is HSE06's by our DFT code.", "As the Fermi level rises through the gap, the defect's charge goes from +1 to −1. (+1/−1) lies 3.36 eV above the valence-band top and 2.54 eV below the conduction-band bottom. It takes more than one electron at once (negative U), and there the charge 0 lies 1.36 eV higher.", "Counting from the valence-band top, the study from r²SCAN's energies, in the same gap, has (+1/−1) at 3.28 eV.", "At a charge of −1, it has 12 H at 2.30 to 2.35 Å and 6 B at 2.74 Å, where Y had 12 H at 2.31 Å and 6 B at 2.75 Å. At a charge of +1, it has 9 H at 1.98 to 2.35 Å and 3 B at 2.36 to 2.41 Å, where Y had 12 H at 2.31 Å and 6 B at 2.75 Å (of which 3 B are now 2.95 to 3.25 Å away and 3 H are now 3.25 to 3.52 Å away), and lies 0.7 Å off the site, and one H atom has moved 4.2 Å off its site, and two H have formed a bond of 0.86 Å.", "HSE06 often makes so wide a gap too narrow, by a few tenths of an eV or, in the widest, by over 2 eV, so levels may lie further from one edge or both than is given, and one just inside the true gap may be missed."], "on_the_method": {"known_error": "Only two deep acceptors' levels were checked, which were 0.06 and 0.13 eV deeper than measured."}}, "run_times": {"this_property": ["Our DFT code, r²SCAN single point (32 atoms, 3×3×3 k-mesh): 4 s on 4 vCPUs (AMD EPYC).", "Our DFT code, HSE06 single point (32 atoms, 16 k-points): 14 s on 16 vCPUs (Intel Xeon).", "Our DFT code, r²SCAN single point with band energies (32 atoms, 4×4×4 k-mesh, bands at 4 k-points): 4 s on 4 vCPUs (AMD EPYC).", "Our DFT code, r²SCAN DFPT Γ-point phonons, permittivity and Born charges with their ground state (32 atoms, 3×3×3 k-mesh, further k-points of its own for the field's response): 15 s on 16 vCPUs (AMD EPYC).", "pydefect, finite-size charge corrections, 12 runs: 2 to 4 s each on 4 vCPUs (AMD EPYC), summing to 29 s.", "Its runs, timed or not, include those on the perfect crystal, and the semilocal search for the defect's structures."]}}